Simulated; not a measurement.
{"formula": "CaRh2O6", "space_group": "P-31m", "property": "altermagnetism and spin splitting", "method": {"name": "r²SCAN", "program": "dft", "known_error": "Its classing of a given order agreed with a second analysis for all 137 antiferromagnets in our tests, so it is as sure as the calculated order and structure."}, "notes": ["These values belong to the calculated collinear order, which may well not be the real one, and another order would have others.", "The remaining notes are on the crystal's structure and ground state.", "r²SCAN can choose the wrong magnetic order, or give one to a crystal that really has none."], "caution": "The crystal's structure or ground state is in some doubt; see the notes after the results.", "values": {"is_altermagnet": false, "largest_spin_moment_within_a_sphere_μB": 0.78}, "structure": {"cell": {"a": 5.138, "c": 4.976}, "sites": [["Ca", "1a", 0, 0, 0], ["Rh", "2d", "1/3", "2/3", 0.5], ["O", "6k", 0.3665, 0, 0.288]], "relaxed_in": "r²SCAN", "starting_structure": "a calculated one from the Alexandria database"}, "ground_state": {"method": "r²SCAN", "program": "dft", "energy_above_hull_meV_per_atom": 68, "magnetic_order": "antiferromagnetic"}, "notes_on_the_results": {"notes": ["In the calculated order, spins are opposed in 1/3 of the Rh–Rh pairs at 2.97 Å. The real crystal's pattern can be another.", "It isn't an altermagnet, since a translation takes one spin's atoms to the other's, which makes the two spins' bands the same at every k-point. None of the orders that were searched is one.", "The remaining notes are on the crystal's structure and ground state.", "In its magnetic order, a distortion strains the crystal by up to 1.2% and shifts atoms by up to 0.03 Å, which is averaged out in the structure that is given.", "Without a U, the gap in r²SCAN of a compound with moments on an open d shell can be several times too narrow.", "The ground state leaves out spin–orbit coupling, which is strong on Rh, and can change or remove the moments, and with them the order and any gap."]}}